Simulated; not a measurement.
{"material": "amorphous SiO₂/largely crystalline HfO₂ with an oxide layer of 75% La and 25% Hg", "family": "dipole layers between amorphous silica and largely crystalline hafnia", "design": {"dopant": "La", "codopant": "Hg", "share": 25}, "added_cations_1e14_per_cm2": {"Hg": 1.81, "La": 5.44}, "method": "Learned potentials made this structure. NEP89 quenched the two films, and PET-MAD relaxed them, and then, with every mass set to 25 u, melted the middle of the stack at 5000 K, held it at 3200 K for 4.5 ps, cooled it to 1400 K in 9 ps and then to 100 K, and relaxed it. r²SCAN at 500 eV (PAW, Γ point, dipole correction) then relaxed it for up to 12 steps, towards 0.12 eV/Å. Atoms tagged 0 stayed where the potentials put them, and those tagged 2 moved as one body. The undoped stacks' and crystalline oxides' values were calculated beforehand in the DFT code, with the same PAW files. A threshold shift is the vacuum step of a blank, which is the same stack with a layer of HfO₂, less this stack's.", "check_against_measurements": "This method missed its check: for six elements, differences between mean shifts were 0.32 V off, where 0.25 was allowed and predicting no change gives 0.44. That supports a large change's direction, and not its size. The other quantities are unchecked. No measured shift was compared for Hg.", "limits": "There is no silicon channel, gate metal or fixed charge, and the layer was put at the interface by hand. The potentials have no explicit long-range electrostatics. PET-MAD's energies favour large dipoles more than r²SCAN's do, so it probably exaggerates differences between layers. The slab's free faces can set its gap. The melt's height is fixed by an assumed volume for each oxide, which the added thickness mostly repeats.", "note": "This is one small glass. Its step scatters from glass to glass by 0.6 to 1.2 V, depending on the layer, so only the mean of many is a prediction. A state's shares are as the DFT code divides it among the atoms, and another division would give other shares.", "zero_of_the_shifts": "The blank only adds HfO₂ to HfO₂, which should shift nothing, yet its vacuum step lies 0.26 ± 0.05 V from that of the stack with no layer, for an unknown cause. So the zero of these shifts is unsure by about that much, and those from the blank were mostly more negative than the measured ones.", "threshold_shift_of_all_cells_V": {"mean": -0.756, "standard_error": 0.068, "cells": 102, "mean_from_the_stack_with_no_layer": -0.483}, "r2SCAN": {"vacuum_step_hafnia_less_silica_eV": -1.363, "slab_gap_eV": 1.15, "highest_filled_state_shares": {"O": 0.96, "Si": 0.01, "Hf": 0.02, "La": 0.01, "Hg": 0.0}, "lowest_empty_state_shares": {"O": 0.46, "Si": 0.01, "Hf": 0.03, "La": 0.01, "Hg": 0.5}, "threshold_shift_V": -0.207, "largest_force_left_eV_per_angstrom": 0.301, "dopants": {"Hg": {"effective_coordination_number": 2.6, "oxygen_bond_angstrom": 2.14, "share_of_its_oxygens_on_Si": 0.17, "share_of_its_oxygens_on_Hf": 0.67}, "La": {"effective_coordination_number": 4.94, "oxygen_bond_angstrom": 2.402, "share_of_its_oxygens_on_Si": 0.56, "share_of_its_oxygens_on_Hf": 0.52}}, "Si_O_Si_bridges": 40, "oxygens_on_one_Si": 16, "O_O_bonds": 0}, "structure_from_the_learned_potentials": {"cell_angstrom": [10.5, 10.5, 29.0], "elements": "O Si Si O O Si Si O O Si O O O O O O Si Si O O O O O Si O O O O O Si O O Si Si Si O O O O O Si O Si O O Si O Si O O O O O O Si Si Si O Si O Si O O O O O Si Si Si O O O O O O O Hf O O Hf Hf O Hf O Hf O O Hf O O O Hf O O Hf O Hf O O Hf O O O O Hf O O O Hf Hf O O O Hf O Hf O Hf O O O Hf O Hf O Hf O O O Hf O O Hf O O Hf O Hf O O O Hf O O O La O La O O Hg Hg O O La La O O La La O O O", "tags": "0111011010010010000011001111000001011000110100110100011000110100110110001221211212112121121222211112112222122112222121112112211212111221221121221111111111111111111", "positions_angstrom": [[3.617, 1.126, 7.184], [1.591, 1.276, 10.659], [8.182, 0.98, 11.844], [9.497, 0.958, 12.758], [2.63, 7.328, 5.358], [6.254, 5.855, 11.984], [5.899, 2.865, 11.591], [6.095, 4.151, 5.595], [10.3, 5.478, 12.744], [1.507, 3.139, 5.98], [9.418, 0.23, 5.811], [3.894, 8.721, 10.478], [2.141, 4.634, 5.741], [0.182, 6.115, 5.803], [6.034, 2.819, 9.959], [10.441, 2.784, 5.648], [6.279, 2.517, 5.785], [1.749, 6.162, 6.134], [7.219, 9.412, 6.663], [8.988, 1.961, 7.734], [1.382, 2.513, 11.65], [7.146, 10.369, 12.358], [2.459, 2.173, 5.084], [8.832, 9.543, 6.764], [5.45, 4.442, 11.858], [5.884, 6.569, 13.364], [9.707, 7.165, 10.779], [6.132, 4.335, 18.22], [9.32, 8.074, 6.368], [2.61, 7.685, 8.453], [4.846, 8.746, 6.124], [6.202, 2.205, 7.384], [6.778, 5.261, 6.585], [9.145, 6.471, 12.114], [9.443, 6.507, 6.739], [0.374, 1.071, 9.594], [8.673, 7.628, 13.112], [1.699, 2.822, 7.575], [9.465, 6.393, 8.371], [7.808, 2.2, 5.333], [0.782, 5.522, 14.078], [5.75, 6.787, 10.76], [3.26, 8.761, 5.901], [1.364, 7.896, 9.533], [5.09, 1.649, 5.068], [9.194, 1.832, 6.11], [2.866, 1.73, 9.701], [6.87, 4.707, 16.768], [9.324, 9.931, 8.263], [7.835, 5.517, 11.837], [3.969, 6.852, 8.767], [2.619, 8.9, 7.379], [6.53, 4.688, 8.085], [0.933, 5.316, 10.015], [2.975, 9.149, 11.85], [3.077, 2.262, 8.211], [6.088, 8.315, 7.03], [6.265, 6.781, 6.54], [0.179, 6.668, 9.563], [4.834, 1.975, 12.342], [3.602, 1.123, 5.553], [2.015, 10.402, 11.402], [8.343, 5.433, 6.24], [1.749, 6.509, 7.741], [8.372, 0.997, 10.212], [2.064, 8.044, 12.586], [5.746, 3.326, 8.462], [9.395, 0.904, 8.969], [4.964, 7.726, 9.757], [5.972, 8.356, 8.663], [3.092, 10.142, 5.051], [4.138, 3.494, 8.311], [8.418, 4.787, 17.482], [0.335, 7.938, 21.926], [0.384, 9.69, 23.881], [6.882, 3.538, 15.664], [1.75, 9.688, 22.406], [1.58, 6.277, 20.27], [3.855, 0.143, 18.136], [6.998, 2.681, 22.424], [5.764, 7.722, 19.65], [5.587, 0.936, 21.936], [4.011, 0.429, 20.11], [6.79, 8.592, 18.102], [9.59, 4.432, 23.516], [0.669, 6.874, 14.995], [8.442, 9.686, 23.946], [5.248, 9.419, 17.015], [8.595, 5.756, 15.1], [8.11, 4.431, 22.138], [2.016, 10.134, 20.256], [6.998, 6.182, 22.424], [3.185, 9.686, 23.94], [8.444, 6.185, 23.946], [1.749, 2.687, 22.403], [6.894, 3.076, 20.351], [2.942, 6.388, 18.487], [1.56, 2.559, 20.368], [6.463, 0.322, 16.361], [7.002, 9.683, 22.42], [0.642, 9.651, 16.013], [0.968, 0.844, 18.028], [5.628, 2.681, 23.897], [5.583, 4.431, 21.938], [1.748, 6.188, 22.406], [2.864, 7.938, 22.122], [3.306, 5.971, 16.533], [8.113, 7.933, 22.133], [9.588, 7.934, 23.516], [0.855, 4.368, 19.679], [7.022, 6.122, 20.274], [5.584, 7.927, 21.937], [8.443, 2.681, 23.949], [9.59, 0.935, 23.515], [5.629, 6.18, 23.897], [10.428, 7.665, 19.598], [0.333, 4.437, 21.924], [0.263, 1.034, 19.819], [4.424, 6.153, 19.929], [5.652, 8.52, 15.185], [0.386, 2.687, 23.882], [9.952, 6.051, 16.578], [4.26, 7.974, 18.288], [4.331, 4.435, 23.518], [5.628, 9.684, 23.887], [7.266, 7.256, 14.796], [9.651, 5.736, 19.901], [2.867, 0.936, 22.12], [9.696, 2.965, 19.478], [4.332, 7.934, 23.518], [9.502, 7.555, 17.8], [2.292, 5.287, 13.534], [8.118, 4.43, 19.512], [2.863, 4.44, 22.122], [0.384, 6.185, 23.882], [2.046, 9.694, 17.45], [0.338, 0.941, 21.924], [4.333, 0.934, 23.517], [3.356, 9.278, 15.992], [5.585, 9.659, 20.238], [8.115, 0.934, 22.129], [4.94, 4.127, 19.862], [3.186, 2.687, 23.933], [3.186, 6.188, 23.937], [0.258, 4.354, 15.085], [2.408, 4.432, 11.371], [2.97, 4.374, 18.987], [3.567, 7.399, 14.557], [9.783, 9.672, 19.631], [4.068, 9.488, 12.987], [1.055, 1.974, 15.94], [2.724, 3.908, 16.322], [4.269, 2.317, 20.017], [8.478, 8.776, 15.358], [5.625, 0.308, 13.922], [10.253, 9.353, 13.95], [9.483, 1.396, 15.648], [0.802, 5.19, 17.814], [8.757, 3.161, 14.428], [8.66, 10.018, 17.194], [7.416, 2.487, 12.183], [6.34, 6.141, 16.272], [1.535, 7.983, 18.371]]}, "structure_after_r2SCAN": {"cell_angstrom": [10.5, 10.5, 29.0], "elements": "O Si Si O O Si Si O O Si O O O O O O Si Si O O O O O Si O O O O O Si O O Si Si Si O O O O O Si O Si O O Si O Si O O O O O O Si Si Si O Si O Si O O O O O Si Si Si O O O O O O O Hf O O Hf Hf O Hf O Hf O O Hf O O O Hf O O Hf O Hf O O Hf O O O O Hf O O O Hf Hf O O O Hf O Hf O Hf O O O Hf O Hf O Hf O O O Hf O O Hf O O Hf O Hf O O O Hf O O O La O La O O Hg Hg O O La La O O La La O O O", "tags": "0111011010010010000011001111000001011000110100110100011000110100110110001221211212112121121222211112112222122112222121112112211212111221221121221111111111111111111", "positions_angstrom": [[3.617, 1.126, 7.184], [1.524, 1.31, 10.624], [8.088, 0.971, 11.805], [9.39, 0.889, 12.734], [2.63, 7.328, 5.358], [6.282, 5.98, 11.994], [5.835, 2.985, 11.555], [6.095, 4.151, 5.595], [10.334, 5.594, 12.762], [1.507, 3.139, 5.98], [9.418, 0.23, 5.811], [3.802, 8.749, 10.367], [2.141, 4.634, 5.741], [0.182, 6.115, 5.803], [6.067, 2.874, 9.961], [10.441, 2.784, 5.648], [6.279, 2.517, 5.785], [1.749, 6.162, 6.134], [7.219, 9.412, 6.663], [8.988, 1.961, 7.734], [1.335, 2.49, 11.683], [6.989, 10.369, 12.171], [2.459, 2.173, 5.084], [8.832, 9.543, 6.764], [5.5, 4.565, 11.866], [5.933, 6.737, 13.357], [9.745, 7.149, 10.716], [6.168, 4.944, 18.103], [9.32, 8.074, 6.368], [2.61, 7.685, 8.453], [4.846, 8.746, 6.124], [6.202, 2.205, 7.384], [6.778, 5.261, 6.585], [9.192, 6.567, 12.082], [9.443, 6.507, 6.739], [0.336, 1.114, 9.559], [8.754, 7.834, 12.958], [1.699, 2.822, 7.575], [9.465, 6.393, 8.371], [7.808, 2.2, 5.333], [0.921, 5.637, 13.992], [5.742, 6.892, 10.783], [3.26, 8.761, 5.901], [1.374, 7.878, 9.536], [5.09, 1.649, 5.068], [9.194, 1.832, 6.11], [2.83, 1.768, 9.715], [6.912, 5.272, 16.681], [9.324, 9.931, 8.263], [7.866, 5.604, 11.903], [3.969, 6.852, 8.767], [2.619, 8.9, 7.379], [6.53, 4.688, 8.085], [0.984, 5.28, 9.994], [2.898, 9.183, 11.724], [3.077, 2.262, 8.211], [6.088, 8.315, 7.03], [6.265, 6.781, 6.54], [0.222, 6.622, 9.523], [4.588, 2.22, 12.156], [3.602, 1.123, 5.553], [1.88, 10.401, 11.344], [8.343, 5.433, 6.24], [1.749, 6.509, 7.741], [8.339, 1.082, 10.194], [1.996, 8.134, 12.558], [5.746, 3.326, 8.462], [9.358, 0.912, 8.954], [4.942, 7.761, 9.73], [5.972, 8.356, 8.663], [3.092, 10.142, 5.051], [4.138, 3.494, 8.311], [8.479, 5.238, 17.356], [0.525, 8.54, 21.717], [0.573, 10.291, 23.672], [6.703, 4.141, 15.571], [1.939, 10.289, 22.197], [1.738, 6.885, 20.037], [3.962, 0.685, 17.841], [7.188, 3.282, 22.215], [5.932, 8.324, 19.48], [5.777, 1.537, 21.727], [4.15, 1.023, 19.826], [6.912, 9.217, 17.903], [9.78, 5.033, 23.307], [0.809, 6.976, 14.918], [8.632, 10.287, 23.737], [5.358, 9.906, 16.769], [8.679, 6.069, 14.972], [8.299, 5.032, 21.928], [2.14, 10.789, 19.982], [7.188, 6.783, 22.215], [3.375, 10.287, 23.731], [8.634, 6.786, 23.737], [1.939, 3.288, 22.194], [7.048, 3.652, 20.16], [3.132, 7.071, 18.417], [1.752, 3.153, 20.153], [6.465, 0.788, 15.948], [7.191, 10.284, 22.21], [0.661, 10.241, 15.806], [1.22, 1.609, 17.709], [5.818, 3.282, 23.687], [5.772, 5.032, 21.729], [1.938, 6.789, 22.196], [3.054, 8.539, 21.913], [3.479, 6.51, 16.47], [8.302, 8.534, 21.923], [9.778, 8.535, 23.307], [0.983, 4.943, 19.515], [7.195, 6.72, 20.071], [5.774, 8.528, 21.728], [8.633, 3.282, 23.74], [9.78, 1.536, 23.306], [5.819, 6.781, 23.688], [10.597, 8.263, 19.417], [0.522, 5.038, 21.715], [0.461, 1.629, 19.63], [4.57, 6.76, 19.823], [5.745, 8.902, 14.971], [0.575, 3.288, 23.672], [9.955, 6.526, 16.486], [4.413, 8.572, 18.155], [4.521, 5.036, 23.309], [5.817, 10.285, 23.678], [7.369, 7.663, 14.628], [9.825, 6.32, 19.721], [3.056, 1.537, 21.911], [9.869, 3.53, 19.336], [4.521, 8.535, 23.309], [9.631, 8.063, 17.662], [2.411, 5.363, 13.462], [8.272, 5.007, 19.39], [3.052, 5.041, 21.913], [0.574, 6.786, 23.673], [2.136, 10.254, 17.123], [0.527, 1.542, 21.715], [4.522, 1.535, 23.307], [3.432, 9.677, 15.757], [5.674, 10.256, 20.016], [8.305, 1.535, 21.92], [5.086, 4.714, 19.745], [3.376, 3.288, 23.724], [3.376, 6.79, 23.728], [0.335, 4.382, 14.927], [2.482, 4.316, 11.304], [3.107, 4.991, 18.802], [3.71, 7.644, 14.389], [10.007, 10.301, 19.321], [4.026, 9.567, 12.801], [0.765, 2.913, 16.259], [2.976, 4.448, 16.571], [4.431, 2.896, 19.733], [8.679, 9.061, 15.184], [5.492, 0.554, 13.68], [10.477, 9.491, 13.678], [9.271, 2.162, 15.894], [0.817, 5.539, 17.566], [8.495, 3.583, 14.348], [8.755, 10.518, 16.913], [7.258, 2.457, 12.262], [6.538, 6.767, 16.254], [1.679, 8.578, 18.145]]}, "run_times": ["melt and quench of 2 cells with the learned potential PET-MAD, 64 runs (163 atoms): 2,840 to 6,545 s each on 4 vCPUs (AMD EPYC, Intel Xeon).", "r²SCAN relaxation, 112 runs (163 atoms): 130 to 1,193 s each on 16 vCPUs (AMD EPYC, Intel Xeon).", "HSE06 single point, 4 runs (163 atoms): 837 to 1,008 s each on 16 vCPUs (Intel Xeon)."]}